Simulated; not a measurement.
{"formula": "Ac2SnO2", "space_group": "I4/mmm", "property": "magnetic ground state among collinear orders", "method": {"name": "r²SCAN+rVV10", "program": "dft", "known_error": "On insulators without a U in our tests, it told rightly whether a magnet has a net moment or is an antiferromagnet in 124 of 135, missed measured ordered moments by 0.4 μB on average, and gave an order to 9 of 22 that really have none."}, "notes": ["The moments are spins alone, and a site's is that within a sphere whose radius is about 0.4 of its atom's shortest bond.", "The values with spin–orbit coupling rest on a further run, with no atom moved and the spins started along c. All the others leave it out.", "The ground state's two gaps alone don't show whether spin–orbit coupling has inverted the bands."], "caution": "Some of these results are doubtful; see the notes after them.", "values": {"magnetic_order": "antiferromagnetic", "kind_of_order_is_decided_in_this_method": true, "net_moment_μB_per_formula_unit": 0.0, "site_moments_μB": {"Sn": [0.44, -0.44]}, "with_spin_orbit": {"sizes_of_spin_moments_μB": {"Sn": 0.38}}, "without_it_on_the_same_k_points": {"sizes_of_spin_moments_μB": {"Sn": 0.41}}, "list_of_orders": [{"order": "the ground state's order (spins opposed in all of the Sn–Sn pairs at 4.12 Å)", "energy_meV_per_magnetic_atom": -30}, {"order": "no moments", "energy_meV_per_magnetic_atom": 0}]}, "structure": {"cell": {"a": 4.123, "c": 15.258}, "sites": [["Ac", "4e", 0, 0, 0.3359], ["Sn", "2a", 0, 0, 0], ["O", "4d", 0, 0.5, 0.25]], "relaxed_in": "r²SCAN+rVV10", "starting_structure": "a calculated one from the Alexandria database"}, "ground_state": {"method": "r²SCAN+rVV10", "program": "dft", "energy_above_hull_meV_per_atom": 0}, "notes_on_the_results": {"notes": ["By their coarse meshes of k-points, the list's energies can be several meV off.", "Spins are opposed in all of the Sn–Sn pairs at 4.12 Å and in none at 5.83 Å. The spins form alternating (110) layers, 2.9 Å apart.", "This is the lowest state found from eight collinear starts. The list's distances and energies, per Sn, are from rougher runs with fewer k-points, on the structure relaxed from parallel spins. With the full k-points, and relaxed only where that promised a gain, this state lies 24 meV per Sn below the state without moments. Relaxing this order promised next to no gain, so its structure is the one to which the parallel start relaxed.", "In r²SCAN+rVV10, a gap as narrow as this crystal's is often half the real one, or less."]}}